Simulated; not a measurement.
{"formula": "Mn4RhS8", "space_group": "C2/m", "property": "magnetic ground state among collinear orders", "method": {"name": "r²SCAN", "program": "dft", "known_error": "On metals of V to Ni other than oxides and halides in our tests, it told rightly whether a magnet has a net moment or is an antiferromagnet in 82 of 96, made strong magnets' net moments 14% too large on average, and gave moments to 13 of 22 that have no magnetic order. Its competing phases and elements may have used one too. Put on one zero, their energies agreed within 0.13 meV per atom in nine of ten, but about one magnetic run in fifty ended in another state."}, "notes": ["The moments are spins alone, and a site's is that within a sphere whose radius is about 0.4 of its atom's shortest bond.", "A label such as Mn1 counts that element's sites, in the structure's order.", "r²SCAN can give a metal moments that are too large, or that the real one lacks, and can choose the wrong order."], "caution": "Some of these results are doubtful; see the notes after them.", "structure": {"cell": {"a": 11.089, "b": 6.833, "c": 7.898, "beta": 130.35}, "sites": [["Mn", "4g", 0, 0.2768, 0], ["Mn", "4i", 0.2747, 0, 0.5166], ["Rh", "2c", 0, 0, 0.5], ["S", "4i", 0.004, 0, 0.8081], ["S", "4i", 0.4604, 0, 0.1851], ["S", "8j", 0.2085, 0.2357, 0.666]], "relaxed_in": "r²SCAN", "starting_structure": "a calculated one from the Alexandria database"}, "values": {"magnetic_order": "antiferromagnetic", "kind_of_order_is_decided_in_this_method": true, "net_moment_μB_per_formula_unit": 0.0, "site_moments_μB": {"Mn1": [3.63, -3.63], "Mn2": [3.07, -3.07], "S1": [0.1, -0.1], "S3": [0.12, -0.12, 0.0]}, "list_of_orders": [{"order": "the ground state's order (spins opposed in all of the Mn1–Mn1 pairs at 3.20 Å, half of the Mn1–Mn2 pairs at 3.35 Å, half of the Mn2–Mn2 pairs at 3.48 Å and none at 5.16 Å)", "energy_meV_per_magnetic_atom": -37}, {"order": "spins opposed in all of the Mn1–Mn1 pairs at 3.20 Å, half of the Mn1–Mn2 pairs at 3.35 Å, half of the Mn2–Mn2 pairs at 3.48 Å and all at 5.16 Å", "energy_meV_per_magnetic_atom": -10.9}, {"order": "spins opposed in none of the Mn1–Mn1 pairs at 3.20 Å, all of the Mn1–Mn2 pairs at 3.35 Å, all of the Mn2–Mn2 pairs at 3.48 Å and none at 5.16 Å", "energy_meV_per_magnetic_atom": -3.1}, {"order": "parallel spins", "energy_meV_per_magnetic_atom": 0}]}, "ground_state": {"method": "r²SCAN", "program": "dft", "energy_above_hull_meV_per_atom": 44}, "notes_on_the_results": {"notes": ["By their coarse meshes of k-points, the list's energies can be several meV off.", "Spins are opposed in all of the Mn1–Mn1 pairs at 3.05 Å and in half of the Mn1–Mn2 pairs at 3.29 Å. The spins form (1 1 −1) layers 2.5 to 2.7 Å apart, two up and two down.", "This is the lowest state found from 22 collinear starts. The list's distances and energies, per Mn, are from rougher runs with fewer k-points, on the structure relaxed from parallel spins. With the two compared states relaxed and with the full k-points, this state lies 50 meV per Mn below parallel spins. The list leaves out further states, from +2.2 up.", "In its magnetic order, a distortion strains the crystal by up to 0.3% and shifts atoms by up to 0.03 Å, which is averaged out in the structure that is given. Before that averaging, Mn1 has 6 S at 2.33 to 2.54 Å.", "The ground state's bands, in r²SCAN, touch or overlap only slightly, and that functional can close a real gap."]}}